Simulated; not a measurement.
{"formula": "Ti3Ni4As4", "space_group": "I-42m", "property": "spin–orbit splittings at the band edges", "method": {"name": "r²SCAN with spin–orbit coupling", "program": "dft", "known_error": "In our tests on 11 semiconductors with no atom heavier than tellurium, r²SCAN's split-off energies were typically 5% under the measured ones (in Carrier and Wei, arXiv:cond-mat/0403409), while its gaps are usually too narrow, and its spin splittings have had only one test against measurement (Sakano et al., arXiv:1205.3005)."}, "notes": ["The bands, and so the gap, were made self-consistent with spin–orbit coupling, with no atom moved.", "Coordinates of k are in the reciprocal axes of the conventional cell."], "values": {"r²SCAN_gap_without_the_coupling_eV": 0.9, "r²SCAN_gap_with_the_coupling_eV": 0.86, "valence_top_at": "Γ", "conduction_bottom_at": "near k = (0.04, 0.04, 1)", "valence_split_off_energy_eV": 0.067, "valence_spin_splitting_meV": 0, "valence_spin_splitting_coefficient_α_eV_Å": "under 0.05", "conduction_spin_splitting_meV": 11}, "structure": {"cell": {"a": 5.578, "c": 11.033}, "sites": [["Ti", "2a", 0, 0, 0], ["Ti", "4d", 0, 0.5, 0.25], ["Ni", "8i", 0.2447, 0.2447, 0.1273], ["As", "4c", 0, 0.5, 0], ["As", "4e", 0, 0, 0.2568]], "relaxed_in": "r²SCAN", "starting_structure": "a calculated one from the Open Quantum Materials Database"}, "ground_state": {"method": "r²SCAN", "program": "dft", "energy_above_hull_meV_per_atom": 0, "magnetic_order": "none"}, "notes_on_the_results": {"notes": ["Without the coupling, the valence edge at Γ has three levels within 8.6 meV. With it, the second pair of levels there lies 9.0 meV lower than the first, and the third 72 meV lower. That fits one threefold level which the crystal field has split, with a split-off energy of 67 meV, though the levels' orbitals weren't examined.", "Without the coupling, the conduction edge isn't a threefold level that lies clear of the other bands, so it gets no split-off energy.", "Spins at the valence edge: the band's two branches lie within 1 meV of each other. Near Γ they have no splitting that is linear in k, or one with a coefficient under 0.05 eV Å. The fit gives about 0.037, which is too small to be resolved here.", "Spins at the conduction edge: the band's two branches lie 11 meV apart. The edge lies 0.066 Å⁻¹ from the zone-boundary point k = (0, 0, 1), where time reversal makes them meet, and 12 meV lower than the band there. That is more than the splitting, so the edge has been moved by something else, and no linear coefficient describes it. Close to that point the band's branches part by 2αk, with α of 0.28 eV Å across [0 0 1] and next to nothing along it, which doesn't count as the edge's.", "The remaining notes are on the crystal's structure and ground state.", "At its size, the gap in r²SCAN is typically 20 to 40% too narrow, by our tests, and can be under half the real one."]}, "run_times": {"this_property": ["r²SCAN+SOC single point with band energies (11 atoms, 5×5×5 k-mesh, with a search for the band edges over many further k-points): 39 s on 16 vCPUs (AMD EPYC)."]}}